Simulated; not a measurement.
{"formula": "YInGe", "space_group": "Cmcm", "property": "orbital make-up of the electronic states", "method": {"name": "r²SCAN, with Löwdin's projections of the states", "program": "our DFT code", "known_error": "In our tests on 61 crystals, our DFT code and VASP agreed within 0.05 eV on a centre and 1 point on a share nine times in ten, but another choice of orbitals often changes a share by 10 to 60% of itself, and typically moves a centre by 0.1 eV, or by 0.3 for an early metal's d and 0.7 for a metal's p."}, "notes": ["Our DFT code projects the states on free atoms' orbitals, made orthogonal by Löwdin's method, and our own script averages over energy, so counts and shares are approximate.", "A shell's centre is the mean energy of the middle 80% of its filled states, over all its element's atoms, and its marks are the means around their 10% and 90% points. Its count includes its share of the bonds, so a formally empty shell has one too.", "Energies are from the Fermi level, and states are counted down to −17 eV. A shell may have gaps between its marks, so its centre is a mean and needn't be a level. Weight in a distant band can pull a mark far out, and the centre too.", "Densities of states are of both spins, and are converged to about 5%, except beside narrow peaks and in dips. Those at the Fermi level are averaged over about 0.1 eV, so beside a steep edge they take in its tail.", "The rest of the states lies in shells that aren't named, such as most elements' outer s, or in no orbital, as between the atoms. Most metals' empty p shells aren't projected on, so their neighbours' counts and shares take in part of that weight.", "The d shell of Y is wide enough to take in part of the neighbours' states, so its weight in the filled states and at the Fermi level can be too high.", "These states are calculated without spin–orbit coupling, which would split In 5p."], "structure": {"cell": {"a": 4.347, "b": 10.574, "c": 6.001}, "sites": [["Y", "4c", 0, 0.3155, 0.25], ["In", "4a", 0, 0, 0], ["Ge", "4c", 0, 0.6229, 0.25]], "relaxed_in": "r²SCAN", "starting_structure": "a calculated one from the Alexandria database"}, "values": {"filled_shells": {"Y 4d": {"electrons_per_atom": 2.1, "centre_eV": -2.32, "lower_mark_eV": -7.2, "upper_mark_eV": -0.5}, "In 5s": {"electrons_per_atom": 1.1, "centre_eV": -5.82, "lower_mark_eV": -9.9, "upper_mark_eV": -1.5}, "In 5p": {"electrons_per_atom": 2.0, "centre_eV": -3.78, "lower_mark_eV": -9.3, "upper_mark_eV": -1.1}, "Ge 4s": {"electrons_per_atom": 1.4, "centre_eV": -8.42, "lower_mark_eV": -10.2, "upper_mark_eV": -4.2}, "Ge 4p": {"electrons_per_atom": 3.0, "centre_eV": -2.59, "lower_mark_eV": -5.9, "upper_mark_eV": -0.6}}, "states_at_the_fermi_level_per_eV_per_atom": 0.31, "mean_states_per_eV_per_atom_in_ranges_from_the_fermi_level": {"−1.5 to 0 eV": 0.5, "−0.3 to 0 eV": 0.38, "0 to 0.3 eV": 0.28, "0 to 1.5 eV": 0.4}, "shares_at_the_fermi_level_percent": {"Y 4d": 41, "Ge 4p": 35, "In 5p": 10, "In 5s": 8, "Ge 4s": 2, "the rest": 4}, "states_at_the_fermi_level_per_eV_per_atom_of_its_element": {"Y 4d": 0.38, "In 5s": 0.08, "In 5p": 0.091, "Ge 4s": 0.023, "Ge 4p": 0.33}}, "ground_state": {"method": "r²SCAN", "program": "our DFT code", "energy_above_hull_meV_per_atom": 62, "magnetic_order": "none"}, "notes_on_the_results": {"notes": ["Within 1.5 eV of the Fermi level the density of states, per eV and atom and averaged over about 0.1 eV, is highest (0.64) at −1.05 eV. Within 1.5 eV of the Fermi level it is lowest (0.27) at +0.35 eV."]}, "run_times": {"this_property": ["Our DFT code, r²SCAN single point with density of states (6 atoms, 486 k-points, 2,816-point k-mesh for the density of states): 17 s on 16 vCPUs (AMD EPYC)."]}}